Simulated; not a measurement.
{"formula": "VRuIrZn", "space_group": "F-43m", "property": "plasma frequency and Fermi velocity", "method": {"name": "r²SCAN", "program": "The DFT code and BoltzTraP2 26.3.1", "known_error": "In our tests on 28 metals, its plasma frequencies missed the measured ones by 13% in the median and were mostly too high, most of all in the magnets Fe and FeSn, at 1.7 and 2.6 times the measured."}, "notes": ["BoltzTraP2 interpolated the bands from 145 irreducible k-points. The sums over the Fermi surface are at 300 K, without spin–orbit coupling. The plasma frequency is Drude's, unscreened. All electrons are taken to have one mean free path λ, which isn't calculated. Correlations that make electrons heavier are left out."], "structure": {"cell": {"a": 5.979}, "sites": [["V", "4a", 0, 0, 0], ["Ru", "4c", 0.25, 0.25, 0.25], ["Ir", "4d", 0.75, 0.75, 0.75], ["Zn", "4b", 0.5, 0.5, 0.5]], "relaxed_in": "r²SCAN", "starting_structure": "a calculated one from the Alexandria database"}, "values": {"plasma_frequency_eV": 2.09, "rms_fermi_velocity_1e5_m_per_s": 4.0, "resistivity_times_mean_free_path_1e-16_ohm_m2": 47.6}, "ground_state": {"method": "r²SCAN", "program": "dft", "energy_above_hull_meV_per_atom": 0, "magnetic_order": "none"}, "notes_on_the_results": {"notes": ["On their own k-mesh, these sums have 0.14 states per eV and atom at the Fermi level."]}, "run_times": {"this_property": ["r²SCAN single point with band energies, 3 runs (4 atoms, 9×9×9 k-mesh): from 7 s (bands at 56 k-points) to 15 s (bands at 320 k-points) on 4 vCPUs (AMD EPYC), summing to 31 s.", "BoltzTraP2, band interpolation and Boltzmann transport, 2 runs (4 atoms, 5 bands): 6 s (56 irreducible k-points) and 6 s (145 irreducible k-points) on 4 vCPUs (Intel Xeon).", "Together these used 2.9 vCPU-minutes."]}}